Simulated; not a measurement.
{"formula": "Tl3Sr2BiO8", "space_group": "R3m", "property": "relaxed structure and formation energy", "method": {"name": "r²SCAN", "program": "dft", "known_error": "On oxides and halides in our tests, it missed measured formation enthalpies by 0.07 eV per atom and volumes by 1% on average. Its competing phases and elements may have used any of our builds. Put on one zero, their energies agreed within 0.13 meV per atom in nine of ten, but about one magnetic run in fifty ended in another state."}, "notes": ["A learned potential took the relaxation's first steps, and DFT finished it. No distortion of lower symmetry was looked for, except any that an order of spins or orbitals brings, so the crystal may be unstable against one.", "The values with spin–orbit coupling rest on a further run, with no atom moved. All the others leave it out. In our tests on four compounds of Pb, formation energies lay 0.12 eV per atom below measured enthalpies on average without the coupling, and 0.03 below with it.", "The hull is built from a list of measured and predicted phases of these elements, in the same method. Most of those were relaxed by a learned potential and then loosely by DFT, which in a few left the potential's cell as it was.", "Without spin–orbit coupling, which lowers free atoms of Tl, Pb, Bi and Po, the cohesive energy is too high.", "A label such as Sr1 counts that element's sites, in the structure's order.", "Our list of phases has no other structure of this formula, so none was compared.", "The gap in r²SCAN is typically 20 to 30% too narrow, by our tests."], "structure": {"cell": {"a": 6.846, "c": 17.721}, "sites": [["Tl", "9b", 0.1623, 0.8377, 0], ["Sr", "3a", 0, 0, 0.1669], ["Sr", "3a", 0, 0, 0.7882], ["Bi", "3a", 0, 0, 0.5433], ["O", "3a", 0, 0, 0.3872], ["O", "3a", 0, 0, 0.9294], ["O", "9b", 0.1676, 0.8324, 0.2575], ["O", "9b", 0.1827, 0.8173, 0.7376]], "relaxed_in": "r²SCAN", "before_relaxation": {"source": "a calculated one from the Alexandria database", "space_group": "R3m", "cell": {"a": 6.958, "c": 17.747}, "sites": [["Tl", "9b", 0.1624, 0.8376, 0], ["Sr", "3a", 0, 0, 0.1661], ["Sr", "3a", 0, 0, 0.7869], ["Bi", "3a", 0, 0, 0.5435], ["O", "3a", 0, 0, 0.3925], ["O", "3a", 0, 0, 0.9284], ["O", "9b", 0.1654, 0.8346, 0.2567], ["O", "9b", 0.1822, 0.8178, 0.7376]]}}, "values": {"formation_energy_eV_per_atom": -1.489, "energy_above_hull_meV_per_atom": 89, "cohesive_energy_eV_per_atom": 3.98, "band_gap_eV": 1.74, "gap_is_direct": false, "least_direct_gap_eV": 1.83, "density_g_per_cm3": 7.79, "volume_Å3_per_atom": 17.13, "magnetic_order": "none", "formation_energy_with_spin_orbit_eV_per_atom": -1.441, "band_gap_with_spin_orbit_eV": 1.68, "least_direct_gap_with_spin_orbit_eV": 1.77, "dimensions_of_bonding": 3, "is_polar": true, "nearest_neighbours_Å": {"Bi–O": 2.14, "Tl–O": 2.24, "Sr–O": 2.35}, "neighbours": {"Tl": "6 O (3 at 2.24, 1 at 2.30 and 2 at 2.42 Å) [TlO₆ octahedron, angles 81 to 100°]", "Sr1": "6 O (3 at 2.47 and 3 at 2.56 Å) [SrO₆ octahedron, angles 78 to 99°]", "Sr2": "4 O (3 at 2.35 and 1 at 2.50 Å) [SrO₄ tetrahedron, angles 106 to 112°]", "Bi": "4 O (3 at 2.14 and 1 at 2.77 Å) [BiO₃ trigonal pyramid]", "O1": "3 Tl at 2.24 Å and 1 Bi at 2.77 Å", "O2": "3 Tl at 2.30 Å and 1 Sr at 2.50 Å", "O3": "1 Bi at 2.14 Å, 2 Tl at 2.42 Å and 1 Sr at 2.56 Å", "O4": "2 Tl at 2.24 Å and 2 Sr at 2.35 and 2.47 Å"}, "shortest_distances_of_other_pairs_Å": {"Tl–Tl": 3.33, "Tl–Sr": 3.53}, "lowest_mixture_of_other_formulas": [{"formula": "Tl2SrO4", "space_group": "Pnma", "share_of_atoms": 0.75, "formation_energy_eV_per_atom": -1.486, "structure_is_from": "the Materials Project"}, {"formula": "SrBi2O4", "space_group": "C2/m", "share_of_atoms": 0.25, "formation_energy_eV_per_atom": -1.855, "structure_is_from": "the Materials Project"}], "energy_above_that_mixture_meV_per_atom": 89}, "notes_on_the_results": {"notes": ["Through its 6 O, Tl shares edges with 4 Tl and 2 Sr, and corners with 3 Sr and 3 Bi. Through its 6 O, Sr1 shares edges with 6 Tl, and corners with 3 Sr (Sr–O–Sr 114°) and 3 Bi. Through its 4 O, Sr2 shares corners with 9 Tl and 3 Sr (Sr–O–Sr 114°). Through its 4 O, Bi shares corners with 9 Tl and 3 Sr.", "The formation energy is relative to hcp Tl, fcc Sr (ferromagnetic in r²SCAN, unlike the real metal; the moments lower that metal by about 8 meV per Sr atom), rhombohedral Bi and O₂ molecules.", "No moments survive from a start with parallel spins.", "The band gap is indirect, from a point near k = (0.18, 0.18, 1.5) to the zone-boundary point k = (0, 0, 1.5). The least direct gap lies at the zone-boundary point k = (0, 0, 1.5). Here k is in the reciprocal axes of the conventional cell."]}, "run_times": {"relaxation_and_ground_state": ["The learned potential PET-MAD, first guess at the structure, which DFT may not use (14 atoms): 14 s on 4 vCPUs (AMD EPYC).", "r²SCAN single point, 3 runs (14 atoms): from 9 s (3×3×3 k-mesh) to 51 s (50 k-points, spin-polarised) on 4 vCPUs (Intel Xeon), summing to 77 s.", "r²SCAN relaxation (14 atoms, 50 k-points, 6 steps): 26 s on 4 vCPUs (Intel Xeon).", "r²SCAN single point with band energies, 2 runs (14 atoms, 50 k-points): 16 s (bands at 33 k-points) and 17 s (bands at 11 k-points) on 4 vCPUs (Intel Xeon).", "r²SCAN+SOC single point with band energies (14 atoms, 3×3×3 k-mesh, bands at 10 k-points): 19 s on 16 vCPUs (Intel Xeon).", "Together these used 15 vCPU-minutes."]}}